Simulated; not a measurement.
{"formula": "MgNiN", "space_group": "P4/mmm", "property": "relaxed structure and formation energy", "method": {"name": "r²SCAN", "program": "dft", "known_error": "On magnetic metals in our tests, it missed measured formation enthalpies by 0.08 eV per atom and volumes by 2% on average. Its competing phases and elements may have used any of our builds. Put on one zero, their energies agreed within 0.13 meV per atom in nine of ten, but about one magnetic run in fifty ended in another state."}, "notes": ["A learned potential took the relaxation's first steps, and DFT finished it. No distortion of lower symmetry was looked for, except any that an order of spins or orbitals brings, so the crystal may be unstable against one.", "The hull is built from a list of measured and predicted phases of these elements, in the same method. Most of those were relaxed by a learned potential and then loosely by DFT, which in a few left the potential's cell as it was.", "In our tests the cohesive energies of 22 transition metals missed by 0.4 eV per atom on average, and a compound carries its elements' errors in proportion.", "The states at the Fermi level are averaged over about 0.1 eV.", "The formation energy is relative to hcp Mg, ferromagnetic fcc Ni and N₂ molecules.", "r²SCAN can give a metal moments that are too large, or that the real one lacks, and can choose the wrong order."], "caution": "Some of these results are doubtful; see the notes after them.", "structure": {"cell": {"a": 3.114, "c": 3.557}, "sites": [["Mg", "1a", 0, 0, 0], ["Ni", "1d", 0.5, 0.5, 0.5], ["N", "1c", 0.5, 0.5, 0]], "relaxed_in": "r²SCAN", "before_relaxation": {"source": "a calculated one from the Alexandria database", "space_group": "P4/mmm", "cell": {"a": 3.13, "c": 3.589}, "sites": [["Mg", "1a", 0, 0, 0], ["Ni", "1d", 0.5, 0.5, 0.5], ["N", "1c", 0.5, 0.5, 0]]}}, "values": {"formation_energy_eV_per_atom": -0.445, "energy_above_hull_meV_per_atom": 69, "cohesive_energy_eV_per_atom": 4.16, "band_gap_eV": 0.0, "states_at_fermi_level_per_eV_per_atom": 0.08, "unenhanced_sommerfeld_coefficient_mJ_per_K2_per_mol_of_atoms": 0.19, "density_g_per_cm3": 4.67, "volume_Å3_per_atom": 11.49, "magnetic_order": "antiferromagnetic", "kind_of_order_is_decided_in_this_method": true, "net_moment_μB_per_formula_unit": 0.0, "dimensions_of_bonding": 3, "is_polar": false, "nearest_neighbours_Å": {"Ni–N": 1.78, "Mg–N": 2.2}, "neighbours": {"Mg": "4 N at 2.20 Å and 8 Ni at 2.83 Å", "Ni": "2 N at 1.78 Å (180° apart) and 8 Mg at 2.83 Å", "N": "2 Ni at 1.78 Å (180° apart) and 4 Mg at 2.20 Å [NNi₂Mg₄ octahedron]"}, "shortest_distances_of_other_pairs_Å": {"Mg–Mg": 3.11, "Ni–Ni": 3.11}, "lowest_mixture_of_other_formulas": [{"formula": "Mg3N2", "space_group": "Ia-3", "share_of_atoms": 0.556, "formation_energy_eV_per_atom": -0.922, "structure_is_from": "the Materials Project"}, {"formula": "Ni", "share_of_atoms": 0.333}, {"formula": "N2", "space_group": "Pa-3", "share_of_atoms": 0.111, "formation_energy_eV_per_atom": -0.016, "structure_is_from": "the Materials Project"}], "energy_above_that_mixture_meV_per_atom": 69}, "notes_on_the_results": {"notes": ["Through its 4 N, Mg shares edges with 4 Mg, and corners with 4 Mg (Mg–N–Mg 180°). That count leaves out Ni.", "Another structure of this formula, one built by analogy with a form of CaNiN, in space group P4_2/mmc, lies 44 meV per atom above the crystal.", "In its magnetic order, a distortion shifts atoms by up to 0.01 Å, which is averaged out in the structure that is given.", "Its electrons could fill whole bands, but these overlap the next by at least 0.70 eV.", "Without a U, r²SCAN may turn an insulating nitride with moments into a metal: in our tests HSE06 opened a gap of over 0.3 eV in 12 of 40 such metals."]}, "run_times": {"relaxation_and_ground_state": ["The learned potential PET-OMat, first guess at the structure, which DFT may not use (3 atoms): 8 s on 4 vCPUs (AMD EPYC).", "r²SCAN single point, 12 runs: from 6 s (3 atoms, 896 k-points, light settings) to 22 s (12 atoms, 243 k-points, spin-polarised, light settings) on 4 vCPUs (Intel Xeon), summing to 2.1 min.", "r²SCAN single point, 2 runs (spin-polarised): 5 s (6 atoms, 3,456 k-points) and 11 s (12 atoms, 1,728 k-points) on 16 vCPUs (AMD EPYC).", "r²SCAN relaxation (3 atoms, 1,008 k-points, spin-polarised, 6 steps): 17 s on 4 vCPUs (Intel Xeon).", "r²SCAN relaxation, 3 runs (spin-polarised, 5 steps): from 5 s (12 atoms, 288 k-points) to 9 s (3 atoms, 6,912 k-points) on 16 vCPUs (AMD EPYC), summing to 22 s.", "r²SCAN single point with band energies, 4 runs (12 atoms, 1,728 k-points, spin-polarised): from 8 s (bands at 6 k-points) to 82 s (bands at 546 k-points) on 16 vCPUs, summing to 2.3 min.", "Together these used 57 vCPU-minutes."]}}